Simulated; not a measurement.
{"formula": "YAlCO", "space_group": "P6_3mc", "property": "surface energy and band edges", "of": {"face": "(1 0 -1 2)", "terminations": ["half a plane of Y, with 2 Al at 0.28 Å beneath it as cut", "half a plane of Y, with C at 0.95 Å beneath it as cut"]}, "method": {"name": "r²SCAN on a slab", "program": "dft"}, "notes": ["The cut leaves half of one plane on each side, and a face that ends in a whole plane can have very different values.", "The cut breaks 7.3 Al–C (2.12 Å), 6.0 Y–C (2.53 Å) and 6.0 Y–O (2.28 Å) bonds per nm², besides 10.9 Y–Al (3.04 Å) contacts, for the two new faces together.", "The slab's two sides differ, so its energy and stress are their means, and any pair of numbers is in the order of the terminations.", "The slab is bare and stoichiometric. A learned potential (PET-OMat) chose its cut.", "The remaining notes are on the crystal's structure and ground state.", "The gap in r²SCAN is typically 20 to 30% too narrow, by our tests."], "caution": "Some of these results are doubtful; see the notes after them.", "structure": {"cell": {"a": 3.44, "c": 10.445}, "sites": [["Y", "2b", "1/3", "2/3", 0], ["Al", "2a", 0, 0, 0.2208], ["C", "2b", "1/3", "2/3", 0.65], ["O", "2a", 0, 0, 0.3929]], "relaxed_in": "r²SCAN", "starting_structure": "a calculated one, made by putting other elements into a structure from the Materials Project or the Crystallography Open Database and relaxing it with the learned potential PET-OMat", "slab": {"atoms": 96, "thickness_A": 15.5, "surface_cell": {"a": 6.88, "b": 12.03, "gamma": 90.0}}}, "values": {"mean_surface_energy_J_per_m2": null, "ionisation_energy_eV": null, "electron_affinity_eV": null}, "ground_state": {"method": "r²SCAN", "program": "dft", "energy_above_hull_meV_per_atom": 23, "magnetic_order": "none"}, "notes_on_the_results": {"notes": ["As cut, the slab has an electric field inside, from a polar cut or from charge that passes between its sides, and it wasn't relaxed. Another termination of this face needn't have one. Such a field tilts a slab's levels, and makes its energy depend on its thickness. So its figures are unreliable, and none is given as a value."], "on_the_method": {"known_error": "None applies, since it gives no value."}}, "run_times": {"this_property": ["The learned potential PET-OMat, first guess at the structure, which DFT may not use (8 atoms): 12 s on 4 vCPUs (AMD EPYC).", "The learned potential PET-OMat, screening and relaxations of candidate slabs, 5 runs (at most 128 atoms): from 28 s (1 face) to 5.3 min (12 faces) on 16 vCPUs, summing to 8.7 min.", "r²SCAN relaxation in a fixed cell (32 atoms, 10 k-points, cell with vacuum, 5 steps): 76 s on 4 vCPUs (Intel Xeon Platinum 8259CL).", "r²SCAN single point, 2 runs: 5 s (8 atoms, 108 k-points) and 69 s (32 atoms, 12 k-points, cell with vacuum) on 4 vCPUs (AMD EPYC).", "r²SCAN relaxation in a fixed cell, 3 runs (cell with vacuum): from 18 s (48 atoms, 6 k-points, 6 steps) to 23 s (72 atoms, 6 k-points, 5 steps) on 16 vCPUs, summing to 64 s.", "r²SCAN single point, 13 runs: from 4 s (8 atoms, 108 k-points) to 79 s (8 atoms, 2,080 k-points) on 4 vCPUs (AMD EPYC), summing to 5.4 min.", "r²SCAN single point, 9 runs: from 9 s (16 atoms, 256 k-points, cell with vacuum) to 3.1 min (96 atoms, 40 k-points, cell with vacuum) on 16 vCPUs (AMD EPYC), summing to 9.9 min.", "r²SCAN single point with band energies, 2 runs (cell with vacuum): 44 s (48 atoms, 12 k-points, bands at 23 k-points) and 67 s (72 atoms, 8 k-points, bands at 18 k-points) on 16 vCPUs (AMD EPYC).", "r²SCAN single point with band energies, 2 runs (8 atoms, bands at 1 k-point): 4 s (72 k-points) and 5 s (147 k-points) on 4 vCPUs (AMD EPYC).", "HSE06 single point with band energies (8 atoms, 147 k-points, bands at 2 k-points): 7 s on 16 vCPUs (AMD EPYC).", "HSE06 single point, 2 runs (cell with vacuum): 42 s (32 atoms, 8 k-points) and 71 s (48 atoms, 6 k-points) on 16 vCPUs (AMD EPYC).", "Together these used 6.8 vCPU-hours.", "These runs were for 6 cuts of its faces together."]}}